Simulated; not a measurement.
{"formula": "CsAuBr6", "space_group": "P-1", "property": "Mössbauer parameters", "of": {"nucleus": "197Au"}, "method": {"name": "r²SCAN+rVV10", "program": "dft", "known_error": "Those of linear gold(I) were 11 to 38% too small, and those of square-planar gold(III) up to 1.9 mm/s off, most of all where the measured one is near zero."}, "notes": ["Spin–orbit coupling is left out, which can move the gradients at and beside Au. In our tests it moved some heavy elements' by next to nothing, and Bi's in Bi₂Se₃ by over half.", "The remaining notes are on the crystal's structure and ground state.", "In our tests on compounds of Rh, Ir, Pd, Pt or Au with oxygen or a halogen, the gap in r²SCAN+rVV10 was typically 30 to 50% narrower than HSE06's, which may itself be too wide."], "structure": {"cell": {"a": 4.789, "b": 7.175, "c": 8.735, "alpha": 98.31, "beta": 91.5, "gamma": 113.99}, "sites": [["Cs", "1a", 0, 0, 0], ["Au", "1f", 0.5, 0, 0.5], ["Br", "2i", 0.2064, 0.5816, 0.1046], ["Br", "2i", 0.2998, 0.2358, 0.638], ["Br", "2i", 0.347, 0.7783, 0.6983]], "relaxed_in": "r²SCAN+rVV10", "starting_structure": "a guess, made by putting other elements into another crystal's structure, and relaxing or resizing it with learned potentials"}, "values": {"sites": {"Au": {"isomer_shift_mm_per_s": null, "quadrupole_splitting_mm_per_s": -0.51, "Vzz_1e21_V_per_m2": -4.74, "asymmetry": 0.17, "Vzz_axis": "towards a neighbouring Br"}}}, "ground_state": {"method": "r²SCAN+rVV10", "program": "dft", "energy_above_hull_meV_per_atom": 4, "magnetic_order": "none"}, "notes_on_the_results": {"notes": ["The parameters are for atoms at rest. Velocities are for the γ ray of 77.3 keV. The splitting has the sign of eQVzz, for the ground level's tabulated quadrupole moment Q of +547 mb (Stone, IAEA, INDC(NDS)-0833, 2021).", "At Au the isomer shift comes out as +0.53 mm/s.", "By Löwdin's projections in the DFT code, Au's d orbitals hold 9.36 electrons, and dxy + dx²−y² − (dxz + dyz)/2 − dz² is +0.24, with z along the axis of Vzz. These counts move charge from anions to cations, so they compare only between sites with like neighbours, and to about 0.03 electron. A positive imbalance makes Vzz more positive, but uneven p orbitals, which aren't counted, often outweigh it.", "The isomer shift is against a source in Pt, from the density at the nucleus by a straight line that is fitted to the measured shifts of 12 sites. It misses those by nearly a fifth of their range, so the shift isn't given as a value."]}, "run_times": {"this_property": ["r²SCAN+rVV10 single point with electric field gradients (8 atoms, 160 k-points): 18 s on 4 vCPUs (Intel Xeon).", "r²SCAN+rVV10 single point (8 atoms, 160 k-points): 9 s on 16 vCPUs (Intel Xeon).", "Together these used 3.6 vCPU-minutes."]}}